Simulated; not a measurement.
{"formula": "Ba4GaSn3", "space_group": "Pmm2", "property": "relaxed structure and formation energy", "method": {"name": "r²SCAN", "program": "dft", "known_error": "On alloys and other crystals with few anions or none in our tests, it missed measured formation enthalpies by 0.05 eV per atom and volumes by 1.5% on average. Its competing phases and elements may have used any of our builds. Put on one zero, their energies agreed within 0.13 meV per atom in nine of ten, but about one magnetic run in fifty ended in another state."}, "notes": ["A learned potential took the relaxation's first steps, and DFT finished it. No distortion of lower symmetry was looked for, except any that an order of spins or orbitals brings, so the crystal may be unstable against one.", "The values with spin–orbit coupling rest on a further run, with no atom moved and the spins started along c. All the others leave it out.", "The hull is built from a list of measured and predicted phases of these elements, in the same method. Most of those were relaxed by a learned potential and then loosely by DFT, which in a few left the potential's cell as it was.", "The states at the Fermi level are averaged over about 0.1 eV.", "A label such as Ba1 counts that element's sites, in the structure's order.", "The formation energy is relative to bcc Ba, α-Ga and grey Sn.", "Our list of phases has no other structure of this formula, so none was compared.", "The relaxed crystal is itself among the listed phases, one from the Materials Project.", "r²SCAN puts grey tin, the reference for Sn, about 0.1 eV per atom too far below white tin, the metal (against the real difference in Mehl et al., arXiv:2010.07168). So a metal's formation energy can be about 0.1 eV too high for each Sn atom, as our fit to measured intermetallics also finds, with a wide scatter. That changes its energy above the hull only where elemental Sn is a competing phase."], "caution": "Some of these results are doubtful; see the notes after them.", "values": {"formation_energy_eV_per_atom": -0.754, "energy_above_hull_meV_per_atom": 32, "cohesive_energy_eV_per_atom": 3.35, "band_gap_eV": 0.0, "states_at_fermi_level_per_eV_per_atom": 0.39, "unenhanced_sommerfeld_coefficient_mJ_per_K2_per_mol_of_atoms": 0.92, "density_g_per_cm3": 5.18, "volume_Å3_per_atom": 39.04, "magnetic_order": "ferromagnetic", "kind_of_order_is_decided_in_this_method": false, "net_moment_μB_per_formula_unit": 0.5, "formation_energy_with_spin_orbit_eV_per_atom": -0.756, "band_gap_with_spin_orbit_eV": 0.0, "states_at_fermi_level_with_spin_orbit_per_eV_per_atom": 0.39, "dimensions_of_bonding": 3, "is_polar": true, "nearest_neighbours_Å": {"Ga–Sn": 2.89, "Sn–Sn": 2.96, "Ba–Ga": 3.62, "Ba–Sn": 3.62}, "neighbours": {"Ba1": "6 Sn (4 at 3.62 and 2 at 3.75 Å), 1 Ga at 3.69 Å and 8 Ba (2 at 4.21, 4 at 4.55 and 2 at 4.66 Å)", "Ba2": "5 Sn (4 at 3.63 and 1 at 3.73 Å), 2 Ga at 3.70 Å and 8 Ba (2 at 4.13, 4 at 4.56 and 2 at 4.66 Å)", "Ba3": "7 Sn (4 at 3.62, 2 at 3.75 and 1 at 3.77 Å) and 8 Ba (2 at 4.21, 4 at 4.56 and 2 at 4.66 Å)", "Ba4": "4 Ga at 3.62 Å, 3 Sn (2 at 3.66 and 1 at 3.72 Å) and 8 Ba (2 at 4.13, 4 at 4.55 and 2 at 4.66 Å)", "Ga": "2 Sn at 2.89 Å (108° apart) and 7 Ba (4 at 3.62, 1 at 3.69 and 2 at 3.70 Å)", "Sn1 and Sn3": "2 Sn at 2.96 Å (104° apart) and 7 Ba at 3.62 to 3.75 Å", "Sn2": "2 Ga at 2.89 Å (108° apart) and 7 Ba (4 at 3.63, 2 at 3.66 and 1 at 3.77 Å)"}, "lowest_mixture_of_other_formulas": [{"formula": "Ba3Ga2Sn2", "space_group": "Immm", "share_of_atoms": 0.438, "formation_energy_eV_per_atom": -0.739, "structure_is_by_analogy": true}, {"formula": "Ba3Sn2", "space_group": "P4_32_12", "share_of_atoms": 0.312, "formation_energy_eV_per_atom": -0.802, "structure_is_from": "the Materials Project"}, {"formula": "BaSn", "space_group": "Cmcm", "share_of_atoms": 0.25, "formation_energy_eV_per_atom": -0.846, "structure_is_from": "the Materials Project"}], "energy_above_that_mixture_meV_per_atom": 32}, "structure": {"cell": {"a": 4.663, "b": 5.283, "c": 12.68}, "sites": [["Ba", "1a", 0, 0, 0], ["Ba", "1b", 0, 0.5, 0.4954], ["Ba", "1c", 0.5, 0, 0.7234], ["Ba", "1d", 0.5, 0.5, 0.2265], ["Ga", "1a", 0, 0, 0.2911], ["Sn", "1b", 0, 0.5, 0.7896], ["Sn", "1c", 0.5, 0, 0.4258], ["Sn", "1d", 0.5, 0.5, 0.9329]], "relaxed_in": "r²SCAN", "before_relaxation": {"source": "a calculated one from the Materials Project", "space_group": "Pmm2", "cell": {"a": 4.723, "b": 5.291, "c": 12.739}, "sites": [["Ba", "1a", 0, 0, 0], ["Ba", "1b", 0, 0.5, 0.4991], ["Ba", "1c", 0.5, 0, 0.7252], ["Ba", "1d", 0.5, 0.5, 0.2264], ["Ga", "1a", 0, 0, 0.2932], ["Sn", "1b", 0, 0.5, 0.7904], ["Sn", "1c", 0.5, 0, 0.4297], ["Sn", "1d", 0.5, 0.5, 0.9345]]}}, "notes_on_the_results": {"notes": ["The magnetic order is undecided, since no order with opposed spins was tried. DFT often gives a metal weak moments that the real one lacks, so this one's may not be real."]}, "run_times": {"relaxation_and_ground_state": ["The learned potential PET-MAD, first guess at the structure, which DFT may not use (8 atoms): 11 s on 4 vCPUs (AMD EPYC).", "r²SCAN single point, 4 runs (8 atoms): from 16 s (100 k-points, light settings) to 26 s (100 k-points, spin-polarised, light settings) on 4 vCPUs (AMD EPYC), summing to 89 s.", "r²SCAN relaxation, 4 runs (8 atoms): from 19 s (288 k-points, 4 steps) to 52 s (288 k-points, spin-polarised, 5 steps) on 16 vCPUs (AMD EPYC), summing to 2.2 min.", "r²SCAN single point with band energies (8 atoms, 288 k-points, bands at 156 k-points, spin-polarised): 37 s on 16 vCPUs (AMD EPYC).", "r²SCAN single point with density of states (8 atoms, 64 k-points, 512-point k-mesh for the density of states, spin-polarised): 22 s on 16 vCPUs (AMD EPYC).", "r²SCAN+SOC single point with density of states (8 atoms, 64 k-points, 512-point k-mesh for the density of states): 62 s on 16 vCPUs (AMD EPYC).", "Together these used 74 vCPU-minutes."]}}